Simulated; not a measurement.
{"formula": "Cu2CoO4", "space_group": "Fd-3m", "property": "magnetic ground state among collinear orders", "method": {"name": "r²SCAN+U (U = 3 eV on Cu and 2.3 eV on Co)", "program": "dft", "known_error": "On oxides and halides with a U in our tests, it told rightly whether a magnet has a net moment or is an antiferromagnet in 158 of 184, missed measured ordered moments by 0.3 μB on average, and gave an order to 10 of 11 that really have none. Its competing phases and elements may have used any of our builds. Put on one zero, their energies agreed within 0.13 meV per atom in nine of ten, but about one magnetic run in fifty ended in another state."}, "notes": ["The moments are spins alone, and a site's is that within a sphere whose radius is about 0.4 of its atom's shortest bond.", "The polarisation is averaged over about 0.1 eV.", "Moments that are too large can reverse the polarisation's sign, as they do in iron."], "caution": "Some of these results are doubtful; see the notes after them.", "structure": {"origin_choice": 2, "cell": {"a": 8.257}, "sites": [["Cu", "16c", 0, 0, 0], ["Co", "8b", 0.375, 0.375, 0.375], ["O", "32e", 0.2402, 0.2402, 0.2402]], "relaxed_in": "r²SCAN+U (U = 3 eV on Cu and 2.3 eV on Co)", "starting_structure": "a calculated one from the Open Quantum Materials Database"}, "values": {"magnetic_order": "ferrimagnetic", "kind_of_order_is_decided_in_this_method": true, "net_moment_μB_per_formula_unit": 1.0, "magnetisation_T": 0.17, "site_moments_μB": {"Cu": 0.96, "Co": -2.28, "O": 0.4}, "spin_polarisation_at_fermi_level_percent": 12, "list_of_orders": [{"order": "the ground state's order (spins opposed in none of the Cu–Cu pairs at 2.93 Å and all of the Co–Cu pairs at 3.44 Å)", "energy_meV_per_magnetic_atom": -103}, {"order": "spins opposed in 1/4 of the Cu–Cu pairs at 2.93 Å and 5/8 of the Co–Cu pairs at 3.44 Å", "energy_meV_per_magnetic_atom": -65}, {"order": "spins opposed in none of the Cu–Cu pairs at 2.93 Å and half of the Co–Cu pairs at 3.44 Å", "energy_meV_per_magnetic_atom": -57}, {"order": "parallel spins", "energy_meV_per_magnetic_atom": 0}]}, "ground_state": {"method": "r²SCAN+U", "program": "dft", "energy_above_hull_meV_per_atom": 81}, "notes_on_the_results": {"notes": ["By their coarse meshes of k-points, the list's energies can be several meV off.", "Spins are parallel out to 2.92 Å, and opposed in all of the Co–Cu pairs at 3.42 Å and in none of the Co–Co pairs at 3.58 Å.", "This is the lowest state found from 13 collinear starts. The list's distances and energies, per Cu or Co atom, are from rougher runs with fewer k-points, on the structure relaxed from parallel spins. With the two compared states relaxed and with the full k-points, this state lies 107 meV per Cu or Co atom below parallel spins. The list leaves out further states, from −45 up.", "The Co ions lie on a symmetry axis and, by a rough count from the net moment, may have their d level partly filled, and no run started from a Jahn–Teller distortion that alternates from ion to ion. So r²SCAN+U could have missed a gap that needs such a distortion, or an order of the orbitals or charges.", "The electrons with a U may settle in several states, and this is the lowest that a search found in this cell.", "It isn't a half-metal: the majority spin has a gap of 3.11 eV, but the bands that touch have opposite spins.", "The crystal comes out as a metal with its U, which suits insulators: a U favours moments, and an order of charges or orbitals that would open a gap can be missed."]}}